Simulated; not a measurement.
{"formula": "Zr3Pd4Ge2Si2", "space_group": "Immm", "property": "plasma frequency and Fermi velocity", "method": {"name": "r²SCAN", "program": "The DFT code and BoltzTraP2 26.3.1", "known_error": "In our tests on 28 metals, its plasma frequencies missed the measured ones by 13% in the median and were mostly too high, most of all in the magnets Fe and FeSn, at 1.7 and 2.6 times the measured."}, "notes": ["BoltzTraP2 interpolated the bands from 11197 irreducible k-points. The sums over the Fermi surface are at 300 K, without spin–orbit coupling. The plasma frequency is Drude's, unscreened. All electrons are taken to have one mean free path λ, which isn't calculated. Correlations that make electrons heavier are left out."], "values": {"plasma_frequency_eV": 1.53, "rms_fermi_velocity_1e5_m_per_s": 3.29, "resistivity_times_mean_free_path_1e-16_ohm_m2": 86.3, "lowest_plasma_frequency_eV": 0.98, "highest_plasma_frequency_eV": 1.85, "resistivity_times_mean_free_path_along_best_axis_1e-16_ohm_m2": 61.6, "resistivity_times_mean_free_path_along_worst_axis_1e-16_ohm_m2": 149}, "structure": {"cell": {"a": 4.004, "b": 6.825, "c": 13.307}, "sites": [["Zr", "2a", 0, 0, 0], ["Zr", "4j", 0.5, 0, 0.3765], ["Pd", "8l", 0, 0.2973, 0.3215], ["Ge", "4h", 0, 0.194, 0.5], ["Si", "4i", 0, 0, 0.2135]], "relaxed_in": "r²SCAN", "starting_structure": "a calculated one from the Open Quantum Materials Database"}, "ground_state": {"method": "r²SCAN", "program": "dft", "energy_above_hull_meV_per_atom": 15, "magnetic_order": "none"}, "notes_on_the_results": {"notes": ["The plasma frequency is 1.85 eV along a, 1.62 along b and 0.98 along c, with a root mean square of 1.53. On their own k-mesh, these sums have 0.14 states per eV and atom at the Fermi level.", "The resistivity times λ is 61.6 × 10⁻¹⁶ Ω m² along a, 84.5 along b and 149 along c, with a harmonic mean of 86.3."]}, "run_times": {"this_property": ["r²SCAN single point with band energies, 23 runs (11 atoms, 240 k-points): from 11 s (bands at 77 k-points) to 37 s (bands at 1,244 k-points) on 16 vCPUs (AMD EPYC), summing to 9.9 min.", "BoltzTraP2, band interpolation and Boltzmann transport, 4 runs (11 atoms): from 3 s (5 bands, 77 irreducible k-points) to 13 s (6 bands, 1,483 irreducible k-points) on 4 vCPUs (AMD EPYC), summing to 23 s.", "BoltzTraP2, band interpolation and Boltzmann transport, 2 runs (11 atoms, 6 bands): 59 s (4,063 irreducible k-points) and 8.1 min (11,197 irreducible k-points) on 32 vCPUs (AMD EPYC).", "Together these used 7.5 vCPU-hours."]}}